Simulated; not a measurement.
{"formula": "FrIrF6", "space_group": "C2/m", "property": "refractive index and optical absorption", "method": {"name": "r²SCAN by independent particles, moved to HSE06's gap, without excitons, local fields, phonons or spin–orbit coupling", "program": "dft", "known_error": "We have no test on magnets, and in our tests on 54 other crystals with direct gaps over 1.2 eV, it missed the refractive index measured below the gap by 3% on average."}, "notes": ["Spin–orbit coupling, which is left out, may change the gap and this spectrum.", "The onsets share the error of HSE06's gap. In our one test on a magnet of a 4d or 5d metal HSE06's gap was about 2 eV wider than the measured one, and in 44 magnetic insulators of 3d metals it missed by 0.7 eV on average.", "The remaining notes are on the crystal's structure and ground state.", "Nearly all the compounds of Fr from which the hull is built are copies of like elements' compounds, so a missing competing phase is likelier than usual.", "The magnetic orders were compared without spin–orbit coupling, which is strong on Ir, and can change which is lowest.", "r²SCAN can choose the wrong magnetic order, or give one to a crystal that really has none."], "caution": "Some of these results are doubtful; see the notes after them.", "values": {"refractive_index_at_long_wavelengths": 1.62, "electronic_permittivity": 2.64, "refractive_index_at_589_nm": 1.4, "refractive_index_at_589_nm_by_polarisation": {"at 34° from a": 1.15, "at 44° from c": 1.49, "at 33° from b": 1.53}, "birefringence_at_long_wavelengths": 0.018, "birefringence_at_589_nm": 0.378, "abbe_number": null, "onset_of_direct_absorption_at_1_per_μm_eV": 1.99, "onset_above_band_gap_eV": 0.06, "onset_of_direct_absorption_at_10_per_μm_eV": 5.09, "direct_absorption_at_589_nm_per_μm": 1.7, "efficiency_of_an_ideal_solar_cell_0.5_μm_thick_by_direct_absorption_percent": 6.3}, "structure": {"cell": {"a": 10.388, "b": 5.666, "c": 6.453, "beta": 124.61}, "sites": [["Fr", "2a", 0, 0, 0], ["Ir", "2d", 0, 0.5, 0.5], ["F", "4i", 0.4113, 0, 0.6903], ["F", "8j", 0.1453, 0.2694, 0.7163]], "relaxed_in": "r²SCAN", "starting_structure": "a guess, made by putting other elements into another crystal's structure, with its cell estimated from like compounds, by learned potentials and a fit to DFT's volumes"}, "ground_state": {"method": "r²SCAN", "program": "dft", "energy_above_hull_meV_per_atom": 0, "magnetic_order": "antiferromagnetic"}, "notes_on_the_results": {"notes": ["Every transition is moved up by 1.51 eV, which makes the least direct gap 1.99 eV, as in HSE06. The band gap in HSE06 is 1.93 eV, and without phonons nothing is absorbed between the two.", "The transition across r²SCAN's least direct gap is forbidden or nearly so: its Kane energy 2|p|²/m is under 0.01 eV. No transition at that point up to 3.0 eV higher has a mean Kane energy of 1 eV.", "Up to 9 eV, the mean ε₂, smoothed by 0.1 eV, has peaks of 0.22 at 3.2 eV, 4.7 at 5.5 eV and 0.38 at 6.7 eV.", "Light of 589 nm lies above the direct gap, so the index there is the real part of a complex one, which we haven't tested and which can change fast with the wavelength. The mean index doesn't rise from 656 nm to 486, where it is 1.72 and 1.62, so it has no Abbe number.", "Sunlight (AM1.5G) offers 16.1 mA/cm² above the band gap of 1.93 eV, of which a film 500 nm thick on a mirror, with no reflection at its front, absorbs 4.3 by direct transitions. With only the radiative loss of a perfect absorber with that gap, a film's efficiency would be 6.3%. That is as uncertain as the absorption near the edge.", "The shift exceeds the gap that it corrects, so the strength of the absorption near the edge is uncertain. Where that absorption is strong, the index is uncertain too, even at long wavelengths. In a magnet one shift for all transitions is crude, and those within an ion's own shell, which colour many such crystals, are missing. If p, d or f levels of Ir form a band edge, spin–orbit coupling mixes them, which can brighten a weak or forbidden transition, though not one that parity forbids.", "The remaining notes are on the crystal's structure and ground state.", "The crystal's relaxation began in space group R-3m with 8 atoms in the primitive cell, and didn't keep that symmetry.", "Without a U, the gap in r²SCAN of a compound with moments on an open d shell can be several times too narrow.", "By the formula's charges, its Ir has four 5d electrons, and in an octahedron spin–orbit coupling usually leaves such an ion with no moment (J = 0). So the real crystal may well have no moments on Ir, and no order of them. In our tests K₂OsBr₆ and Ba₂YIrO₆ kept their moments even with the coupling, though both are really non-magnetic (Warzanowski et al., doi:10.1103/PhysRevB.108.125120, 2023; and Hammerath et al., arXiv:1707.06027, 2017)."]}, "run_times": {"this_property": ["HSE06 single point with band energies (16 atoms, 24 k-points, bands at 5 k-points, spin-polarised): 28 s on 32 vCPUs (Intel Xeon).", "r²SCAN single point with independent-particle optics, 2 runs (16 atoms, 140 k-points, spin-polarised): 42 s (1 k-point for the optics, 30 empty bands) and 29 min (71 empty bands, k·p interpolation between the k-points) on 16 vCPUs (Intel Xeon).", "Together these used 8.2 vCPU-hours."]}}